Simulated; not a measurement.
{"formula": "TiZnAl2", "space_group": "P4/mmm", "property": "relaxed structure and formation energy", "method": {"name": "r²SCAN", "program": "dft", "known_error": "On alloys and other crystals with few anions or none in our tests, it missed measured formation enthalpies by 0.05 eV per atom and volumes by 1.5% on average. Its competing phases and elements may have used any of our builds. Put on one zero, their energies agreed within 0.13 meV per atom in nine of ten, but about one magnetic run in fifty ended in another state."}, "notes": ["A learned potential took the relaxation's first steps, and DFT finished it. No distortion of lower symmetry was looked for, except any that an order of spins or orbitals brings, so the crystal may be unstable against one.", "The hull is built from a list of measured and predicted phases of these elements, in the same method. Most of those were relaxed by a learned potential and then loosely by DFT, which in a few left the potential's cell as it was.", "In our tests the cohesive energies of 22 transition metals missed by 0.4 eV per atom on average, and a compound carries its elements' errors in proportion.", "The states at the Fermi level are averaged over about 0.1 eV.", "The formation energy is relative to ω-Ti (lower in r²SCAN than its usual form), hcp Zn and fcc Al.", "Our list of phases has no other structure of this formula, so none was compared.", "The relaxed crystal is itself among the listed phases, one from the Materials Project."], "values": {"formation_energy_eV_per_atom": -0.425, "energy_above_hull_meV_per_atom": 0, "cohesive_energy_eV_per_atom": 3.76, "band_gap_eV": 0.0, "states_at_fermi_level_per_eV_per_atom": 0.3, "unenhanced_sommerfeld_coefficient_mJ_per_K2_per_mol_of_atoms": 0.71, "density_g_per_cm3": 4.62, "volume_Å3_per_atom": 15.04, "magnetic_order": "none", "dimensions_of_bonding": 3, "is_polar": false, "nearest_neighbours_Å": {"Ti–Al": 2.76, "Zn–Al": 2.76}, "neighbours": {"Ti": "8 Al at 2.76 Å and 4 Zn at 2.79 Å [cuboctahedron]", "Zn": "8 Al at 2.76 Å and 4 Ti at 2.79 Å [cuboctahedron]", "Al": "4 Ti at 2.76 Å, 4 Zn at 2.76 Å and 4 Al at 2.79 Å [cuboctahedron]"}, "shortest_distances_of_other_pairs_Å": {"Ti–Ti": 3.86, "Zn–Zn": 3.86}, "lowest_mixture_of_other_formulas": [{"formula": "Ti2Zn3Al3", "space_group": "Pmmm", "share_of_atoms": 0.667, "formation_energy_eV_per_atom": -0.397, "structure_is_from": "OQMD"}, {"formula": "TiAl3", "space_group": "I4/mmm", "share_of_atoms": 0.333, "formation_energy_eV_per_atom": -0.44}], "energy_above_that_mixture_meV_per_atom": -13}, "measured": ["Measured on TiAl2Zn (alloy, Pm-3m): formation enthalpy -140 kJ/mol, or -0.3628 eV/atom (300 K, direct drop calorimetry).", "Measured on TiAl2Zn (alloy, Pm-3m): formation enthalpy -140 kJ/mol (300 K, direct drop calorimetry)."], "structure": {"cell": {"a": 3.947, "c": 3.862}, "sites": [["Ti", "1a", 0, 0, 0], ["Zn", "1c", 0.5, 0.5, 0], ["Al", "2e", 0, 0.5, 0.5]], "relaxed_in": "r²SCAN", "before_relaxation": {"source": "a calculated one from the Materials Project", "space_group": "P4/mmm", "cell": {"a": 3.946, "c": 3.863}, "sites": [["Ti", "1a", 0, 0, 0], ["Zn", "1c", 0.5, 0.5, 0], ["Al", "2e", 0, 0.5, 0.5]]}}, "notes_on_the_results": {"notes": ["No lower state came from starting with parallel or opposed spins. The first, coarse run had moments, which died in the relaxation."]}, "run_times": {"relaxation_and_ground_state": ["The learned potential PET-MAD, first guess at the structure, which DFT may not use (4 atoms): 21 s on 4 vCPUs (AMD EPYC).", "r²SCAN single point, 11 runs: from 3 s (4 atoms, 588 k-points, spin-polarised, light settings) to 12 s (8 atoms, 300 k-points, spin-polarised, light settings) on 4 vCPUs, summing to 61 s.", "r²SCAN relaxation, 2 runs (4 atoms, 588 k-points, spin-polarised, 4 steps): 6 to 13 s each on 4 vCPUs.", "r²SCAN relaxation (4 atoms, 3,528 k-points, 4 steps): 8 s on 16 vCPUs (AMD EPYC).", "r²SCAN single point with band energies (4 atoms, 686 k-points, bands at 326 k-points): 9 s on 4 vCPUs (Intel Xeon 6975P-C).", "Together these used 9.5 vCPU-minutes."]}}